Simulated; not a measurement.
{"step": "H2O2* → 2 OH*", "covered_by": "CO*, 10 in the cell, or 9.9 a nm²", "face": "Rh(111)", "about": "Part of a network of reactions for the thermal atomic layer deposition of Rh on itself. The slab was cut from the crystal at rev-vdW-DF2's lattice (a = 3.811 Å), and is 6.6 Å thick, with its lowest 50% of atoms held. In rev-vdW-DF2's tests of this slab with Cl, CO and an adatom, a finer k-mesh than the energies' moved an energy of adsorption by up to 0.01 eV (0.6%), a wider cell (where the site was the same) by 0.04 eV (2.1%), and more held layers by 0.06 eV (3.0%), where the percentages are of those energies' mean size. The clean slab has no moment in rev-vdW-DF2, but r²SCAN+rVV10 has a magnetic state that is 3 meV an atom lower, which isn't used.", "method": "Plane-wave PAW DFT in our DFT code. rev-vdW-DF2 made the structures and vibrations, from starts that learned potentials proposed, and r²SCAN+rVV10, optB88-vdW and RPBE are single points on those structures. optB88-vdW is close kin to rev-vdW-DF2, so their agreement shows little. RPBE has no dispersion, so it binds large fragments too weakly, to the slab and to each other. A star marks what is adsorbed. Energies are electronic, with no zero-point energy unless they say so. PET-MAD ran with D3 dispersion. The slab is Rh64, with its lowest 32 atoms held, in a cell of 1.01 nm² by 22.5 Å, with a dipole correction. Its k-mesh is 2×2 shifted for structures and 3×3 shifted for energies, which are extrapolated from a Gaussian smearing of 0.2 eV. Each energy had a search for lower electronic states. rev-vdW-DF2's also tested for a magnet, and the other methods have spin only where it found one. In a bond or a structure the slab's atoms are marked (s) and the layer's (l), and z is from the slab's highest atom under the layer alone. Atoms count as bonded within 1.22 times the sum of their covalent radii plus 0.1 Å, and hollows of different stacking aren't told apart. Wavenumbers are with the slab held still, so by the reduced mass the stretch of a bond to one of its atoms is too low, by up to about half where that atom is much the lighter. The layer is held still too, so the stretch of a heavy atom's bond to one of its light atoms can be several times too low. The layer's copies are spectators, and whatever the equation names is added to them. Every structure has that same count, which stay whole on the slab but are arranged anew, and its energy is taken against the layer alone, as its own search arranged it, which needn't be the lowest way. What is added can squeeze the spectators into the rest of a small cell, which can cost more than on a wide face at this coverage. Only a metal atom that is added, bare or in a complex, may bond to spectators, and not if one of its ligands is their like. Any other bond to one counts as another species, and so as another step. Whether such a layer would form, or last at a process's temperature, isn't tested here. Each reactant and product is at its lowest found, in a cell of its own with the whole layer.", "the_layer_alone_in_rev-vdW-DF2": {"copies_by_their_bonds": {"C to 3 Rh": 6, "C to 2 Rh": 2, "C to 1 Rh": 2}}, "search": "The learned potential PET-MAD began 18 scans and 40 guesses with the bonds half made, tried tops in 96 further arrangements of the spectators, and refined the lowest. DFT tried 3 of its lowest paths, and a lower one may exist. Moves between sites, of the spectators too, are taken to be faster than the step.", "known_errors": ["Against 15 barriers of small molecules on Ru, Rh, Ir and NiAl, derived from measurements (three are those of functionals that match molecular beams, one of them RPBE), the mean absolute error was 0.41 eV (46% of the mean size) in rev-vdW-DF2, 0.50 (55%) in r²SCAN+rVV10, 0.35 (39%) in optB88-vdW and 0.16 (18%) in RPBE. On average rev-vdW-DF2 put the 7 from the gas 0.56 eV (77%) too low, the 5 splittings on the surface 0.29 eV (31%) too low and the 3 recombinations 0.28 eV (22%) too high. In rev-vdW-DF2, 29 differences between them of over 0.2 eV (0.87 on average) were 58% off, and 86% had the right sign. So rev-vdW-DF2 missed our pass mark (0.2 eV and 25%, with differences under 50% off and 85% right in sign). RPBE met it. Trends between faces are barely tested. No measured case had a halogen, a precursor or a large ligand, or was on Mo or a silicide.", "That check is of clean faces. Among spectators only two values were checked, water's binding among O on Ru and CO's barrier to burning among O on Rh (with 0.44 of a layer, against the measured 0.5), and the mean absolute error was 0.18 eV (20% of the mean size) in rev-vdW-DF2, 0.33 (37%) in r²SCAN+rVV10, 0.18 (21%) in optB88-vdW and 0.27 (30%) in RPBE. These are too few for a pass.", "A lower arrangement may exist. A fragment that is no step's reactant has seldom had such a start.", "Of 161 random states and tops on covered faces, a search twice as long from another seed found one lower by over 0.1 eV for 29 (18%), by 1.12 eV at most, and only a higher one for 25. It found one for 1 of the 2 that had none.", "In 14 random cases with no spin in the narrower cells, VASP's r²SCAN+rVV10 gave the saddles' heights over their two ends within 0.008 eV of this program's on average (1.0% of their mean size), and 0.04 eV at worst."], "outcome": "The top is a saddle that was converged on DFT's forces, with a negative curvature along its mode. DFT relaxations from its two sides gave the structures before and after it. Those could stop at 0.05 eV/Å, so either may be a shelf and no true minimum.", "top_above_the_reactants_eV": {"covered": {"rev-vdW-DF2": 0.15, "r²SCAN+rVV10": 0.12, "optB88-vdW": 0.16, "RPBE": 0.31, "range": "0.19 eV, 103% of their mean size (0.04 eV without RPBE)"}}, "top_above_the_free_molecule_eV": {"covered": {"rev-vdW-DF2": -0.53, "r²SCAN+rVV10": -0.83, "optB88-vdW": -0.59, "RPBE": 0.66, "range": "1.49 eV, 228% of their mean size (0.30 eV without RPBE)", "signs": "differ, but only by RPBE's"}, "clean": {"rev-vdW-DF2": -0.6, "r²SCAN+rVV10": -0.75, "optB88-vdW": -0.62, "RPBE": 0.03}}, "top_above_the_products_eV": {"covered": {"rev-vdW-DF2": 2.31, "r²SCAN+rVV10": 2.73, "optB88-vdW": 2.37, "RPBE": 2.13, "range": "0.60 eV, 25% of their mean size (0.42 eV without RPBE)"}, "clean": {"rev-vdW-DF2": 2.88, "r²SCAN+rVV10": 3.24, "optB88-vdW": 2.87, "RPBE": 2.46}}, "reaction_energy_eV": {"covered": {"rev-vdW-DF2": -2.16, "r²SCAN+rVV10": -2.61, "optB88-vdW": -2.21, "RPBE": -1.82, "range": "0.79 eV, 36% of their mean size (0.45 eV without RPBE)", "signs": "agree"}}, "rise_of_the_top_from_the_clean_face_eV": {"rev-vdW-DF2": 0.06, "r²SCAN+rVV10": -0.08, "optB88-vdW": 0.03, "RPBE": 0.63, "range": "0.71 eV, 355% of their mean size (0.14 eV without RPBE)", "signs": "differ"}, "rates": {"about": "By transition-state theory, at kT/h over the highest in free energy of the top and the two sides, with no tunnelling, diffusion or count of equivalent paths. Where two fragments meet, a constant is per site, and is to be multiplied by both coverages. The adsorbate's atoms vibrate harmonically on a rigid slab, with imaginary modes and those under 50 cm⁻¹ raised to that, which understates the entropy of what is loosely bound. They leave out the layer's own vibrations and the entropy of its arrangements.", "°C": [200, 300, 400], "forward": {"rev-vdW-DF2_zero_point_change_to_the_top_eV": -0.04, "rev-vdW-DF2_prefactor_over_the_top_at_300_°C_per_s": "2.0e+12", "log10_rate_constant_per_s": {"rev-vdW-DF2": [11.0, 11.3, 11.4], "r²SCAN+rVV10": [11.4, 11.5, 11.7], "optB88-vdW": [10.9, 11.2, 11.3], "RPBE": [9.4, 9.9, 10.2], "range": [2.0, 1.6, 1.5], "range_without_RPBE": [0.5, 0.3, 0.4]}}, "backward": {"rev-vdW-DF2_zero_point_change_to_the_top_eV": 0.04, "rev-vdW-DF2_prefactor_over_the_top_at_300_°C_per_s": "5.1e+12", "log10_rate_constant_per_s": {"rev-vdW-DF2": [-12.4, -8.0, -5.0], "r²SCAN+rVV10": [-16.8, -11.7, -8.1], "optB88-vdW": [-13.0, -8.5, -5.4], "RPBE": [-10.4, -6.4, -3.6], "range": [6.4, 5.3, 4.5], "range_without_RPBE": [4.4, 3.7, 3.1]}}, "from_the_gas": {"about": "Of an ideal gas that is trapped at every collision, and then either leaves or takes this step, on 15 sites a nm². It assumes a free way to where the path begins, which may be a ready hole in the layer, so the real chance may be orders of magnitude lower.", "collisions_per_site_and_s_at_10_Pa": [14000.0, 13000.0, 12000.0], "log10_chance_per_collision_if_the_way_in_is_free": {"rev-vdW-DF2": [-0.1, -0.3, -0.7], "r²SCAN+rVV10": [0.0, 0.0, 0.0], "optB88-vdW": [0.0, -0.1, -0.4], "RPBE": [-11.9, -10.5, -9.6], "range": [11.9, 10.5, 9.6], "range_without_RPBE": [0.1, 0.3, 0.7]}}}, "in_rev-vdW-DF2": {"apart": {"H2O2*": "O to 1 Rh", "OH*": "O to 3 Rh"}, "along_the_path": {"before": {"eV_against_the_top_on_the_structures_mesh": -0.16, "parting_O1–O3_Å": 1.46, "bonded": "O to 1 Rh"}, "top": {"eV_against_the_top_on_the_structures_mesh": 0.0, "parting_O1–O3_Å": 1.55, "bonded": "O to 1 Rh (×2)"}, "after": {"eV_against_the_top_on_the_structures_mesh": -2.32, "parting_O1–O3_Å": 2.5, "bonded": "O to 1 Rh; O to 2 Rh"}}, "at_the_top": {"bonds_to_the_slab_Å": {"O1–Rh(s)": [2.19], "O3–Rh(s)": [2.33]}, "own_bonds_Å": {"O1–H2": 1.0, "O1–O3": 1.55, "O3–H4": 1.0}, "bader_charge_e": 0.06, "bader_charges_e": {"O1": -0.58, "H2": 0.61, "O3": -0.58, "H4": 0.61}, "work_function_eV": {"the_layer_alone": 7.07, "with_it": 6.56}, "wavenumbers_cm-1": "257i 130 213 244 292 425 691 783 1193 1289 3235 3252", "to_the_nearest_spectators_Å": ["H4–O(l) 1.78", "H2–O(l) 1.89", "H2–O(l) 2.74"], "structure_Å": "O1 0.00 0.00 1.98; H2 0.55 -0.74 2.37; O3 1.09 1.10 2.05; H4 0.59 1.75 2.64; Rh(s) -0.34 -0.28 -0.16; Rh(s) 1.01 1.96 -0.11; O(l) -0.66 3.01 2.55; O(l) 2.19 -1.67 2.41; O(l) -0.42 -3.29 2.53"}}, "notes": ["On the clean face, the saddle's mode hardly changes the reacting O–O distance, so it's mainly another motion, such as a turn, a slide or an approach to the slab.", "In RPBE the reactant lies above the free molecule at this structure, so barriers and rates from that state mean little there."], "doubts": ["The barrier to getting through the layer from the gas has no estimate here, and may be what limits this step."], "run_times": ["a search for a fragment's layers with the learned potential PET-MAD (104 atoms): 1,546 s on 16 vCPUs (AMD EPYC).", "anneals by molecular dynamics, and relaxations with a learned potential, and not DFT (84 atoms): 80 s on one shared H100.", "relaxations with a learned potential, and not DFT (84 atoms): 2 s on one shared H100.", "rev-vdW-DF2 relaxation of a slab in our DFT code, 4 runs (84 atoms): 51 to 101 s each on 16 vCPUs (AMD EPYC).", "rev-vdW-DF2 single point on a slab in our DFT code, with a search for lower electronic states, 4 runs (84 to 88 atoms): 41 to 513 s each on 16 vCPUs (AMD EPYC, Intel Xeon).", "a search for a fragment's poses with the learned potential PET-MAD (68 atoms): 229 s on 16 vCPUs (AMD EPYC).", "a search for a step's saddles with the learned potential PET-MAD, 2 runs (68 to 88 atoms): 931 to 2,417 s each on 16 vCPUs (AMD EPYC, Intel Xeon).", "a search for a fragment's poses among spectators with the learned potential PET-MAD (88 atoms): 531 s on 16 vCPUs (Intel Xeon).", "rev-vdW-DF2 search for a saddle and its ends in our DFT code, with the learned potential PET-MAD choosing the steps (88 atoms): 2,603 s on 16 vCPUs (Intel Xeon).", "r²SCAN+rVV10 single point on a slab in our DFT code, with a search for lower electronic states, 2 runs (84 to 88 atoms): 127 to 206 s each on 16 vCPUs (AMD EPYC, Intel Xeon).", "optB88-vdW single point on a slab in our DFT code, with a search for lower electronic states, 2 runs (84 to 88 atoms): 64 to 69 s each on 16 vCPUs (AMD EPYC, Intel Xeon).", "RPBE single point on a slab in our DFT code, with a search for lower electronic states, 2 runs (84 to 88 atoms): 36 to 76 s each on 16 vCPUs (AMD EPYC, Intel Xeon).", "rev-vdW-DF2 force constants of an adsorbate by finite differences in our DFT code (88 atoms): 324 s on 16 vCPUs (AMD EPYC)."]}